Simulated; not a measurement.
{"formula": "BaTiRuO6", "space_group": "P312", "property": "surface energy and band edges", "of": {"face": "(3 1 -4 1)", "terminations": ["O (out of TiO3), with Ba0.5O (out of BaO3) at 0.20 Å, half a plane of Ru at 0.36 Å, Ti0.5O2.5 (out of TiO3) at 1.17 Å, BaO2.5 (out of BaO3) at 1.40 Å and Ru at 1.57 Å beneath it as cut", "0.5 O (out of BaO3), with Ti0.5O0.5 (out of TiO3) at 0.28 Å, half a plane of Ru at 1.03 Å, Ba0.5O2 (out of BaO3) at 1.20 Å, TiO2 (out of TiO3) at 1.45 Å and Ru at 2.24 Å beneath it as cut"]}, "method": {"name": "r²SCAN on a slab", "program": "dft"}, "notes": ["The cut isn't flat, but goes round some atoms.", "The slab's two sides differ, so its energy and stress are their means, and any pair of numbers is in the order of the terminations.", "The slab is bare and stoichiometric. A learned potential (PET-OMat) chose its cut and starting positions, from which r²SCAN relaxed it, with its middle held.", "The remaining notes are on the crystal's structure and ground state.", "r²SCAN can choose the wrong magnetic order, or give one to a crystal that really has none."], "caution": "Some of these results are doubtful; see the notes after them.", "structure": {"cell": {"a": 5.189, "c": 5.679}, "sites": [["Ba", "1a", 0, 0, 0], ["Ti", "1d", "1/3", "2/3", 0.5], ["Ru", "1f", "2/3", "1/3", 0.5], ["O", "6l", 0.4037, 0.0063, 0.6947]], "relaxed_in": "r²SCAN", "starting_structure": "a calculated one from the Alexandria database", "slab": {"atoms": 162, "thickness_A": 10.8, "surface_cell": {"a": 14.73, "b": 15.24, "gamma": 101.5}}}, "values": {"mean_surface_energy_J_per_m2": null, "ionisation_energy_eV": null, "electron_affinity_eV": null}, "ground_state": {"method": "r²SCAN", "program": "dft", "energy_above_hull_meV_per_atom": 62, "magnetic_order": "antiferromagnetic", "kind_of_order_is_decided_in_this_method": false}, "notes_on_the_results": {"notes": ["The slab, or the cell that it's set against, may not have kept the crystal's state of spins and orbitals. More than 3.5 Å below the face, neighbouring atoms move 0.5 Å against each other as the slab relaxes, so it may no longer be a piece of this crystal. So its figures are unreliable, and none is given as a value.", "The cut breaks 5.5 Ba–O (2.68 to 2.76 Å), 4.5 Ti–O (1.93 to 1.94 Å) and 2.7 Ru–O (1.86 to 1.93 Å) bonds per nm², for the two new faces together.", "The remaining notes are on the crystal's structure and ground state.", "The magnetic order is undecided, since the lowest states are too close to rank with confidence.", "A distortion to a lower symmetry strains the crystal by up to 2.6% and shifts atoms by up to 0.06 Å, which is averaged out in the structure that is given.", "Without a U, the gap in r²SCAN of a compound with moments on an open d shell can be several times too narrow.", "The ground state leaves out spin–orbit coupling, which is strong on Ru, and can change or remove the moments, and with them the order and any gap."], "on_the_method": {"known_error": "None applies, since it gives no value."}}, "run_times": {"this_property": ["The learned potential PET-OMat, first guess at the structure, which DFT may not use (18 atoms): 12 s on 4 vCPUs (Intel Xeon).", "The learned potential PET-OMat, screening and relaxations of candidate slabs, 6 runs: from 7 s (at most 96 atoms) to 7.0 min (at most 200 atoms, 5 faces) on 16 vCPUs, summing to 25 min.", "r²SCAN single point, 12 runs (spin-polarised): from 38 s (18 atoms, 112 k-points) to 38 min (144 atoms, 12 k-points, cell with vacuum) on 16 vCPUs (Intel Xeon), summing to 2.1 h.", "r²SCAN single point, 5 runs (spin-polarised, cell with vacuum): from 19 min (144 atoms, 33 k-points) to 55 min (252 atoms, 16 k-points) on 32 vCPUs (Intel Xeon), summing to 2.7 h.", "r²SCAN relaxation in a fixed cell, 5 runs (spin-polarised, cell with vacuum): from 5.6 min (36 atoms, 15 k-points, 14 steps) to 33 min (162 atoms, 4 k-points, 12 steps) on 16 vCPUs (Intel Xeon), summing to 76 min.", "r²SCAN relaxation in a fixed cell, 2 runs (spin-polarised, cell with vacuum): 25 min (144 atoms, 14 k-points, 11 steps) and 32 min (162 atoms, 9 k-points, 8 steps) on 32 vCPUs (Intel Xeon).", "r²SCAN single point with band energies (144 atoms, 33 k-points, bands at 14 k-points, spin-polarised, cell with vacuum): 27 min on 32 vCPUs (Intel Xeon).", "r²SCAN single point with band energies, 2 runs (spin-polarised): 12 s (18 atoms, 75 k-points, bands at 1 k-point) and 11 min (72 atoms, 24 k-points, bands at 29 k-points, cell with vacuum) on 16 vCPUs (Intel Xeon).", "r²SCAN single point with band energies (18 atoms, 30 k-points, bands at 1 k-point, spin-polarised): 24 s on 4 vCPUs (Intel Xeon).", "HSE06 single point with band energies (18 atoms, 30 k-points, bands at 3 k-points, spin-polarised): 47 s on 16 vCPUs (Intel Xeon).", "HSE06 single point (36 atoms, 8 k-points, spin-polarised, cell with vacuum): 4.4 min on 16 vCPUs (Intel Xeon).", "Together these used 196 vCPU-hours.", "These runs were for 4 cuts of its faces together."]}}